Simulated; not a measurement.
{"formula": "KLiRuF6", "space_group": "P312", "property": "Mössbauer parameters", "of": {"nucleus": "99Ru"}, "method": {"name": "r²SCAN", "program": "dft", "known_error": "In our tests its isomer shifts missed 11 measured ones by 0.06 mm/s on average, of a range of 1.9."}, "notes": ["The parameters are for atoms at rest. Velocities are for the γ ray of 89.4 keV. The coupling is eQVzz, for the excited level's tabulated quadrupole moment Q of +231 mb (Stone, IAEA, INDC(NDS)-0833, 2021).", "The hyperfine field rests on the calculated magnetic order, leaves out its orbital and dipolar parts, which can be as large, and isn't given as a value. In our tests on two oxides, with parallel spins, it was 0.9 and 2.9 times the measured one.", "The isomer shift is against Ru metal, from the density at the nucleus by a straight line that is fitted to the measured shifts of 11 sites. Four of those are complex ions, which we calculated in salts of our own choice. We haven't compared this nucleus's calculated couplings with measured ones.", "The gradients are those of the magnetic state, whose order, uneven filling of the orbitals or slight distortion can give a site a gradient or an asymmetry that the structure's symmetry forbids.", "The gradient at Ru depends on how its open d shell is filled, which spin–orbit coupling, left out here, can change. In our tests on four salts of Fe with nearly degenerate d orbitals, the splittings were mostly 1.6 to 3 times too large.", "The remaining notes are on the crystal's structure and ground state.", "r²SCAN can choose the wrong magnetic order, or give one to a crystal that really has none."], "caution": "The crystal's structure or ground state is in some doubt; see the notes after the results.", "structure": {"cell": {"a": 5.243, "c": 5.748}, "sites": [["K", "1a", 0, 0, 0], ["Li", "1d", "1/3", "2/3", 0.5], ["Ru", "1f", "2/3", "1/3", 0.5], ["F", "6l", 0.373, 0.014, 0.6844]], "relaxed_in": "r²SCAN", "starting_structure": "a calculated one from the Alexandria database"}, "values": {"sites": {"Ru": {"isomer_shift_mm_per_s": -0.33, "quadrupole_coupling_mm_per_s": -1.96, "Vzz_1e21_V_per_m2": -25.3, "asymmetry": 0, "Vzz_axis": "along c", "contact_hyperfine_field_T": null}}}, "ground_state": {"method": "r²SCAN", "program": "dft", "energy_above_hull_meV_per_atom": 20, "magnetic_order": "ferromagnetic", "kind_of_order_is_decided_in_this_method": false}, "notes_on_the_results": {"notes": ["At Ru the calculation gives a contact hyperfine field of −43.2 T, counted as positive along the crystal's net spin moment.", "By Löwdin's projections, Ru's d orbitals hold 5.85 electrons, and dxy + dx²−y² − (dxz + dyz)/2 − dz² is −0.69, with z along the axis of Vzz. These counts move charge from anions to cations, so they compare only between sites with like neighbours, and to about 0.03 electron. A positive imbalance makes Vzz more positive, but uneven p orbitals, which aren't counted, often outweigh it.", "The remaining notes are on the crystal's structure and ground state.", "The magnetic order is undecided, since the lowest states are too close to rank with confidence.", "Without a U, the gap in r²SCAN of a compound with moments on an open d shell can be several times too narrow.", "The ground state leaves out spin–orbit coupling, which is strong on Ru, and can change or remove the moments, and with them the order and any gap."]}, "run_times": {"this_property": ["r²SCAN single point with electric field gradients (9 atoms, 392 k-points, spin-polarised): 71 s on 4 vCPUs (Intel Xeon).", "r²SCAN single point (9 atoms, 392 k-points, spin-polarised): 47 s on 4 vCPUs (Intel Xeon).", "Together these used 7.9 vCPU-minutes."]}}